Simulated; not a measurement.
{"formula": "Sc2Zn3Ge", "space_group": "Fmmm", "property": "relaxed structure and formation energy", "method": {"name": "r²SCAN", "program": "dft", "known_error": "On alloys and other crystals with few anions or none in our tests, it missed measured formation enthalpies by 0.05 eV per atom and volumes by 1.5% on average. Its competing phases and elements may have used any of our builds. Put on one zero, their energies agreed within 0.13 meV per atom in nine of ten, but about one magnetic run in fifty ended in another state."}, "notes": ["A learned potential took the relaxation's first steps, and DFT finished it. No distortion of lower symmetry was looked for, except any that an order of spins or orbitals brings, so the crystal may be unstable against one.", "The hull is built from a list of measured and predicted phases of these elements, in the same method. Most of those were relaxed by a learned potential and then loosely by DFT, which in a few left the potential's cell as it was.", "In our tests the cohesive energies of 22 transition metals missed by 0.4 eV per atom on average, and a compound carries its elements' errors in proportion.", "The states at the Fermi level are averaged over about 0.1 eV.", "A label such as Sc1 counts that element's sites, in the structure's order.", "The formation energy is relative to hcp Sc (ferromagnetic in r²SCAN, unlike the real metal; the moments lower that metal by about 40 meV per Sc atom), hcp Zn and diamond Ge.", "Our list of phases has no other structure of this formula, so none was compared."], "caution": "Some of these results are doubtful; see the notes after them.", "structure": {"cell": {"a": 6.521, "b": 8.532, "c": 14.752}, "sites": [["Sc", "8f", 0.25, 0.25, 0.25], ["Sc", "8g", 0.2478, 0, 0], ["Zn", "8i", 0, 0, 0.165], ["Zn", "16m", 0, 0.2491, 0.0822], ["Ge", "8i", 0, 0, 0.3337]], "relaxed_in": "r²SCAN", "before_relaxation": {"source": "a calculated one from the Alexandria database", "space_group": "Fmmm", "cell": {"a": 6.515, "b": 8.629, "c": 14.923}, "sites": [["Sc", "8f", 0.25, 0.25, 0.25], ["Sc", "8g", 0.2479, 0, 0], ["Zn", "8i", 0, 0, 0.165], ["Zn", "16m", 0, 0.249, 0.0822], ["Ge", "8i", 0, 0, 0.3339]]}}, "values": {"formation_energy_eV_per_atom": -0.521, "energy_above_hull_meV_per_atom": 49, "cohesive_energy_eV_per_atom": 3.25, "band_gap_eV": 0.0, "states_at_fermi_level_per_eV_per_atom": 0.46, "unenhanced_sommerfeld_coefficient_mJ_per_K2_per_mol_of_atoms": 1.09, "density_g_per_cm3": 5.81, "volume_Å3_per_atom": 17.1, "magnetic_order": "ferromagnetic", "kind_of_order_is_decided_in_this_method": false, "net_moment_μB_per_formula_unit": 0.47, "dimensions_of_bonding": 3, "is_polar": false, "nearest_neighbours_Å": {"Zn–Zn": 2.43, "Zn–Ge": 2.47, "Sc–Zn": 2.92, "Sc–Ge": 2.95}, "neighbours": {"Sc1": "4 Ge at 2.96 Å, 8 Zn at 2.96 Å and 2 Sc at 3.26 Å", "Sc2": "10 Zn (2 at 2.92, 4 at 2.93 and 4 at 2.96 Å), 2 Ge at 2.95 Å and 2 Sc at 3.23 and 3.29 Å", "Zn1": "2 Zn at 2.45 Å, 1 Ge at 2.49 Å and 6 Sc (2 at 2.92 and 4 at 2.96 Å)", "Zn2": "2 Zn at 2.43 and 2.45 Å, 1 Ge at 2.47 Å and 6 Sc (2 at 2.93 and 4 at 2.96 Å)", "Ge": "3 Zn (2 at 2.47 and 1 at 2.49 Å) and 6 Sc (2 at 2.95 and 4 at 2.96 Å)"}, "lowest_mixture_of_other_formulas": [{"formula": "Sc3Zn4Ge2", "space_group": "P-62m", "share_of_atoms": 0.75, "formation_energy_eV_per_atom": -0.625, "structure_is_by_analogy": true}, {"formula": "ScZn2", "space_group": "P6/mmm", "share_of_atoms": 0.25, "formation_energy_eV_per_atom": -0.407, "structure_is_by_analogy": true}], "energy_above_that_mixture_meV_per_atom": 49}, "notes_on_the_results": {"notes": ["The relaxed crystal is itself among the listed phases, one from Alexandria.", "The magnetic order is undecided, since the lowest states are too close to rank with confidence. DFT often gives a metal weak moments that the real one lacks, so this one's may not be real."]}, "run_times": {"relaxation_and_ground_state": ["The learned potential PET-MAD, first guess at the structure, which DFT may not use (12 atoms): 10 s on 4 vCPUs (Intel Xeon).", "r²SCAN single point, 14 runs: from 18 s (12 atoms, 48 k-points, spin-polarised) to 2.9 min (24 atoms, 96 k-points, spin-polarised, light settings) on 4 vCPUs, summing to 13 min.", "r²SCAN single point, 4 runs: from 10 s (12 atoms, 504 k-points) to 27 s (24 atoms, 96 k-points, spin-polarised, light settings) on 16 vCPUs (AMD EPYC), summing to 74 s.", "r²SCAN single point (24 atoms, 96 k-points, spin-polarised, light settings): 3 s on one H100 GPU.", "r²SCAN relaxation (12 atoms, 189 k-points, spin-polarised, 5 steps): 59 s on 4 vCPUs (Intel Xeon 6975P-C).", "r²SCAN relaxation (24 atoms, 252 k-points, spin-polarised, 4 steps): 2.0 min on 16 vCPUs (AMD EPYC).", "r²SCAN single point (24 atoms, 96 k-points, spin-polarised, light settings): 2.5 min on 4 vCPUs (Intel Xeon 6975P-C).", "r²SCAN single point with band energies (12 atoms, 504 k-points, bands at 195 k-points, spin-polarised): 38 s on 16 vCPUs (AMD EPYC).", "Together these used 2.2 vCPU-hours and 3 s of an H100."]}}